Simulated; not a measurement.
{"formula": "BaZnTe2O7", "space_group": "Ama2", "property": "point defect", "of": {"defect": "S on O's site", "site": ["O", "8c", 0.006, 0.1443, 0.6894]}, "method": {"name": "r²SCAN supercell at one k-point, searched from several starting structures in PBEsol, relaxed in VASP, given its energies by single points in our DFT code, corrected for its size, and set against HSE06's band edges", "program": "VASP 6.6.1 for the supercells' structures, with our DFT code for their energies, our DFT code for the band edges and the permittivity, and pydefect 0.10.1 for the correction", "known_error": "This sort of defect wasn't checked systematically, but donors' levels deeper than 0.1 eV were 0.4 eV from measured ones on average, and anion vacancies' 0.6 eV; formation energies were 0.5 eV off for Schottky and Frenkel pairs, nearly all in halides, and a like calculation of neutral oxygen vacancies was 0.8 eV off. All those tests but the oxygen vacancies' had VASP's energies for the supercells, and not our DFT code's. The cells weren't relaxed again in our DFT code, which would usually change the energies only slightly. A capture's relaxation and emission peak are more sensitive to that."}, "notes": ["O₂ is taken as no richer than at 1000 K and 1 bar, and all else is at 0 K.", "An electron that might trap itself beside it wasn't sought. Only the nearest neighbours are listed, so longer bonds may be left out. HSE06 often makes so wide a gap too narrow, by a few tenths of an eV or, in the widest, by over 2 eV, so levels may lie further from one edge or both than is given, and one just inside the true gap may be missed. The edges' error also passes into the formation energies of charged states, and of those with a shallow or localised carrier.", "The remaining notes are on the crystal's structure and ground state.", "The gap of an oxide of Zn, Cd, In or tetravalent Sn in r²SCAN is often half the real one."], "caution": "Some of these results are doubtful; see the notes after them.", "structure": {"cell": {"a": 5.56, "b": 15.405, "c": 7.323}, "sites": [["Ba", "4b", 0.25, 0.2105, 0], ["Zn", "4b", 0.25, 0.1152, 0.4838], ["Te", "4b", 0.25, 0.4223, 0.7385], ["Te", "4b", 0.25, 0.4266, 0.2547], ["O", "4a", 0, 0, 0.1287], ["O", "4b", 0.25, 0.3654, 0.4985], ["O", "4b", 0.25, 0.4841, 0.9669], ["O", "8c", 0.006, 0.1443, 0.6894], ["O", "8c", 0.0061, 0.3442, 0.8092]], "relaxed_in": "r²SCAN", "starting_structure": "a measured one from the Crystallography Open Database"}, "values": {"host_band_gap_eV": 3.57, "stable_charges": [2, 0], "further_charges_may_be_stable": true, "transition_levels": [{"charges": "+2/0", "above_valence_band_eV": 1.46, "below_conduction_band_eV": 2.12}], "formation_energy_with_fermi_level_at_valence_band_top_eV": {"+2": 1.87, "+1": 3.7, "0": 4.78}, "formation_energy_with_fermi_level_in_mid_gap_eV": 4.78, "growth_for_these_energies": {"favours_the_defect": "most", "chemical_potentials_from_elements_at_0_K_eV": {"S": -3.13, "O": -1.45}, "in_equilibrium_with": ["solid Ba₃Te₄O₁₁ from the Materials Project", "solid Zn₃TeO₆ (structure by analogy)", "solid BaSO₄ from the Materials Project", "solid Zn₂Te₃O₈ from the Materials Project"]}}, "ground_state": {"method": "r²SCAN", "program": "our DFT code", "energy_above_hull_meV_per_atom": 0, "magnetic_order": "none"}, "notes_on_the_results": {"notes": ["Charges from +2 to −2 were calculated, in a supercell of 88 atoms whose images lie 10.2 Å apart. There, at one mean-value k-point, away from Γ, VASP relaxed 19 defect structures with PBEsol, and then, with r²SCAN, the best at each charge that the defect held. A relaxation stops, often at its first step in the second functional, once it is predicted to gain under 4 meV more in the first or 8 meV in the second, and that gain is counted. One that runs out of steps may have up to 50 meV left. The size correction (after Kumagai and Oba) uses a static permittivity of 9.3 to 19.0 by axis. Of three sites it is on the one that is lowest at a charge of 0, by 0.15 and 0.41 eV in PBEsol. Its other charges were started only there, and on another site its levels may differ. Of the five sites that O has, only three were calculated.", "Aligned by the mean electrostatic potential, HSE06's valence-band top lies 0.92 eV below r²SCAN's, and its conduction-band bottom 0.29 eV above r²SCAN's, whose gap is 2.36 eV with the supercell's settings. These values leave out spin–orbit coupling, which hardly changes the ground state's gap. Unless it is said below, a deep level stays put while those edges move, so its depth changes by that edge's shift.", "The formation energies and levels are from single points in our DFT code with r²SCAN, at the same k-point, on the structures that VASP relaxed: the perfect cell's and the defect's at charges of +2, +1, 0, −1 and −2. The elements' energies are our DFT code's too, as the chemical potentials are. The structures, the spins, the orbitals that decide which states count and the relaxation that follows a capture are VASP's. So are r²SCAN's own gap and band edges above, and the energy by which the perfect crystal traps a carrier, which therefore compares only roughly with the energies here.", "The level (+2/0) takes more than one electron at once (negative U), and there the charge +1 lies 0.37 eV higher.", "At a charge of 0, it has 1 Zn at 2.26 Å, 1 Te at 2.27 Å and 1 O at 2.65 Å, where O had 1 Te at 1.86 Å, 1 Zn at 2.08 Å and 1 O at 2.71 Å, and lies 0.3 Å off the site. At a charge of +2, it has 1 O at 1.67 Å, where O had 1 Te at 1.86 Å and 1 Zn at 2.08 Å (of which 1 Zn is now 2.57 Å away and 1 Te is now 2.43 Å away), and lies 0.7 Å off the site, and 2 O atoms have moved 0.6 to 0.7 Å off their sites. At a charge of −2, it has 1 Zn at 2.26 Å, 1 Te at 2.26 Å and 1 O at 2.61 Å, where O had 1 Te at 1.86 Å, 1 Zn at 2.08 Å and 1 O at 2.71 Å, and lies 0.3 Å off the site.", "At a charge of −2, but for the move of the conduction-band bottom to HSE06's, electrons are bound hardly more deeply than in the perfect crystal, if at all, and may lie on the host. So that charge isn't counted. Whether a charge more negative than 0 is stable isn't known, since that turns on an energy that this method can't give.", "These numbers aren't settled, and are only for information. With the Fermi level at the valence-band top, the formation energy came out at 8.13 eV at a charge of −1 and 10.67 eV at −2. Counted from the valence-band top, the runs put the level (0/−2) at 2.95 eV.", "With two or more holes, this defect may have a lower structure than the search found, since the atoms around it can then bond or move in more ways than were tried. So the values that this is likeliest to change aren't given, and the others are for the structures that were found."]}, "run_times": {"this_property": ["Our DFT code, r²SCAN single point (22 atoms, 36 k-points): 19 s on 4 vCPUs (AMD EPYC).", "Our DFT code, HSE06 single point with band energies (22 atoms, 36 k-points, bands at 2 k-points): 2.7 min on 16 vCPUs (AMD EPYC).", "Our DFT code, r²SCAN single point with band energies (22 atoms, 64 k-points, bands at 4 k-points): 25 s on 4 vCPUs (AMD EPYC).", "Our DFT code, r²SCAN DFPT Γ-point phonons, permittivity and Born charges with their ground state (22 atoms, 48 k-points, further k-points of its own for the field's response): 2.1 min on 16 vCPUs (AMD EPYC).", "pydefect, finite-size charge corrections, 22 runs: 2 to 4 s each on 4 vCPUs, summing to 55 s.", "Our DFT code, r²SCAN single point, 6 runs (88 atoms, 1 k-point): from 32 s to 65 s (spin-polarised, charged cell) on 4 vCPUs (Intel Xeon), summing to 4.5 min.", "Its runs, timed or not, include those on the perfect crystal, and any on an element, but not those behind its hull of competing phases."]}}